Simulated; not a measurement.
{"formula": "La6Pd5Pt", "space_group": "Immm", "property": "optical response and colour of a metal", "method": {"name": "r²SCAN", "program": "dft", "known_error": "In our tests on 21 metals, its reflectance near 633 nm missed the measured one by 4 percentage points in the median, but by 19 to 28 in copper, TiN and AuAl₂, and in an earlier test by 38 in VN."}, "notes": ["The spectrum is that of independent particles, without local fields or spin–orbit coupling. The free electrons' damping isn't calculated, but taken as 0.1 eV. The transitions between bands are smeared by 0.1 eV, and their lifetimes, which would smooth peaks and dips, are left out.", "A reflectance is a flat surface's at normal incidence, and the colour is that of its mirror reflection in daylight. They and ε are means over polarisations. The film is free-standing and has that mean ε, and the sunlight is AM1.5G. The sphere is far smaller than the wavelength, and a value for a range is a mean over photon energy.", "r²SCAN misplaces the f levels of La, so the transitions from or to them are unreliable.", "The lowest plasmon is taken as the first energy at which ε₁ rises through zero with an ε₂ under 2, or under 5 if that zero is sharp. The strongest peak of energy loss can lie far higher. Over 8 eV ε₁ often grazes zero, so the plasmon can be many eV wide, and another zero could have counted. Its energy hasn't been tested against measurement."], "structure": {"cell": {"a": 5.177, "b": 7.334, "c": 15.588}, "sites": [["La", "4g", 0, 0.2546, 0], ["La", "8l", 0, 0.2476, 0.3353], ["Pd", "2b", 0, 0.5, 0.5], ["Pd", "4i", 0, 0, 0.1651], ["Pd", "4j", 0.5, 0, 0.3259], ["Pt", "2c", 0.5, 0.5, 0]], "relaxed_in": "r²SCAN", "starting_structure": "a calculated one from the Alexandria database"}, "values": {"unscreened_plasma_energy_of_free_electrons_eV": 4.98, "least_unscreened_plasma_energy_over_polarisations_eV": 4.84, "polarisation_of_plasmon_and_onset": "none, as they are those of the mean ε", "lowest_plasmon_eV": 10.78, "interband_onset_eV": null, "reflectance_percent": {"450 nm": 48, "550 nm": 53, "633 nm": 48, "650 nm": 48}, "permittivity_at_633_nm": {"ε1": 5.2, "ε2": 18}, "interband_ε2": {"0.5 eV": 19, "0.75 eV": 6.5, "1 eV": 4.7, "1.25 eV": 4.4, "1.5 eV": 9.0, "2 eV": 18, "3 eV": 8.5, "5 eV": 11}, "colour_CIELAB": {"L*": 77, "a*": -7, "b*": 4, "C*": 8}, "sunlight_absorbed_by_an_opaque_piece_percent": 45, "daylight_through_a_10_nm_film_percent": 24, "width_of_hyperbolic_range_eV": 0.0, "absorption_of_a_small_sphere_in_water_um2_per_um3": {"400 to 700 nm": 19, "700 to 1350 nm": 10}, "mean_interband_ε2_from_800_to_2500_nm": 6.9}, "ground_state": {"method": "r²SCAN", "program": "dft", "energy_above_hull_meV_per_atom": 83, "magnetic_order": "none"}, "notes_on_the_results": {"notes": ["The free electrons' plasma energy is 4.98 eV (5.0 along a, 5.1 along b and 4.8 along c). The mean ε₁ first rises through zero at 1.32 eV, but with an ε₂ of 5.9 that is too damped to count as a plasmon. The lowest zero that is sharp, or has little loss, is the plasmon at 10.78 eV.", "Up to 8 eV, the mean ε₂ of the transitions between bands has local peaks of 20 at 2.2 eV, 12 at 4.7 eV and 9.0 at 6.2 eV. It is already over 1 at 0.3 eV, the lowest energy that is looked at, so no onset is given. A clear window, in which it stays under 1 just above the plasmon, is looked for only where the plasmon lies under 5 eV.", "Between 0.5 and 5 eV, a small sphere of it in water absorbs with its most prominent peak at 1.25 eV, where its cross-section for each volume is 24 μm² per μm³ and ε is −3.3 + 5.4i for the polarisation that absorbs most. By 5 eV that cross-section has risen further, to 50. The sphere's plasmon needs ε₁ near −3.5 and a small ε₂."]}, "run_times": {"this_property": ["r²SCAN single point with independent-particle optics (12 atoms, 192 k-points, 96-point k-mesh for the optics, 275 bands, k·p interpolation between the k-points): 5.5 min on 4 vCPUs (Intel Xeon)."]}}